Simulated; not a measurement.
{"formula": "C12H10Br2N2Zn", "space_group": "P-1", "property": "electric field gradients and quadrupole couplings", "method": {"name": "r²SCAN+rVV10", "program": "dft", "known_error": "In our tests on 74 crystals, 83 quadrupole couplings of various elements lay typically 10% from the measured ones, and within 25% four times in five, though small ones can be far off."}, "notes": ["The gradients are for atoms at rest. Vzz is the tensor's principal value of largest size. A coupling is the size of eQVzz/h, for the isotope's tabulated quadrupole moment Q (Stone, IAEA, INDC(NDS)-0833, 2021). A site's number counts its element's sites in the structure's order.", "Our tests had no ²H, and no ¹⁴N in a molecule. Where water or a CH₃, NH₃ or NH₄ group turns, a measured coupling is an average, and can be far smaller.", "The remaining notes are on the crystal's structure and ground state.", "In a crystal of molecules, the gap in r²SCAN+rVV10 was typically 35 to 45% narrower than by G₀W₀ in our tests."], "caution": "Some of these results are doubtful; see the notes after them.", "structure": {"cell": {"a": 7.673, "b": 8.737, "c": 10.043, "alpha": 103.2, "beta": 100.6, "gamma": 98.32}, "sites": [["N", "2i", 0.1803, 0.0805, 0.2991], ["N", "2i", 0.251, 0.9469, 0.051], ["H", "2i", 0.1121, 0.5177, 0.39], ["H", "2i", 0.1194, 0.3553, 0.5693], ["H", "2i", 0.1588, 0.0747, 0.4993], ["H", "2i", 0.1506, 0.3894, 0.1524], ["H", "2i", 0.2275, 0.1613, -0.0044], ["H", "2i", 0.2608, 0.0446, 0.8093], ["H", "2i", 0.3434, 0.6707, 1.0158], ["H", "2i", 0.3444, 0.8892, 0.603], ["H", "2i", 0.428, 0.5162, 0.8061], ["H", "2i", 0.4267, 0.6261, 0.5987], ["Zn", "2i", 0.215, 0.8531, 0.2172], ["C", "2i", 0.129, 0.3942, 0.3648], ["C", "2i", 0.1322, 0.3055, 0.4632], ["C", "2i", 0.1559, 0.1478, 0.4253], ["C", "2i", 0.152, 0.3239, 0.2321], ["C", "2i", 0.1808, 0.1675, 0.2037], ["C", "2i", 0.2215, 0.0911, 0.0718], ["C", "2i", 0.2959, 0.8668, 0.9273], ["C", "2i", 0.2958, 0.9289, 0.8103], ["C", "2i", 0.3433, 0.7179, 0.9248], ["C", "2i", 0.3417, 0.8409, 0.693], ["C", "2i", 0.3905, 0.6314, 0.8072], ["C", "2i", 0.3889, 0.6924, 0.6908], ["Br", "2i", 0.0671, 0.3222, 0.8324], ["Br", "2i", 0.4502, 0.7574, 0.3342]], "relaxed_in": "r²SCAN+rVV10", "starting_structure": "a measured one from the Crystallography Open Database"}, "values": {"sites": {"N1": {"Vzz_1e21_V_per_m2": -6.19, "asymmetry": 0.03, "isotope": "14N", "quadrupole_coupling_size_MHz": 3.06, "highest_NQR_line_MHz": 2.32}, "N2": {"Vzz_1e21_V_per_m2": -6.49, "asymmetry": 0.13, "isotope": "14N", "quadrupole_coupling_size_MHz": 3.21, "highest_NQR_line_MHz": 2.51}, "H1": {"Vzz_1e21_V_per_m2": 2.84, "asymmetry": 0.03, "isotope": "2H", "quadrupole_coupling_size_MHz": 0.196, "highest_NQR_line_MHz": 0.149}, "H2": {"Vzz_1e21_V_per_m2": 2.78, "asymmetry": 0.05, "isotope": "2H", "quadrupole_coupling_size_MHz": 0.192, "highest_NQR_line_MHz": 0.146}, "H3": {"Vzz_1e21_V_per_m2": 2.82, "asymmetry": 0.07, "isotope": "2H", "quadrupole_coupling_size_MHz": 0.195, "highest_NQR_line_MHz": 0.15}, "H4": {"Vzz_1e21_V_per_m2": 2.77, "asymmetry": 0.05, "isotope": "2H", "quadrupole_coupling_size_MHz": 0.192, "highest_NQR_line_MHz": 0.146}, "H5": {"Vzz_1e21_V_per_m2": 2.6, "asymmetry": 0.08, "isotope": "2H", "quadrupole_coupling_size_MHz": 0.18, "highest_NQR_line_MHz": 0.138}, "H6": {"Vzz_1e21_V_per_m2": 2.79, "asymmetry": 0.08, "isotope": "2H", "quadrupole_coupling_size_MHz": 0.193, "highest_NQR_line_MHz": 0.149}, "H7": {"Vzz_1e21_V_per_m2": 2.82, "asymmetry": 0.09, "isotope": "2H", "quadrupole_coupling_size_MHz": 0.195, "highest_NQR_line_MHz": 0.15}, "H8": {"Vzz_1e21_V_per_m2": 2.84, "asymmetry": 0.05, "isotope": "2H", "quadrupole_coupling_size_MHz": 0.196, "highest_NQR_line_MHz": 0.15}, "H9": {"Vzz_1e21_V_per_m2": 2.8, "asymmetry": 0.06, "isotope": "2H", "quadrupole_coupling_size_MHz": 0.194, "highest_NQR_line_MHz": 0.148}, "H10": {"Vzz_1e21_V_per_m2": 2.85, "asymmetry": 0.04, "isotope": "2H", "quadrupole_coupling_size_MHz": 0.197, "highest_NQR_line_MHz": 0.15}, "Zn": {"Vzz_1e21_V_per_m2": -3.66, "asymmetry": 1.0, "isotope": "67Zn", "quadrupole_coupling_size_MHz": 10.8, "highest_NQR_line_MHz": 2.86}, "C1": {"Vzz_1e21_V_per_m2": 4.09, "asymmetry": 0.03}, "C2": {"Vzz_1e21_V_per_m2": 3.4, "asymmetry": 0.13}, "C3": {"Vzz_1e21_V_per_m2": 3.21, "asymmetry": 0.77}, "C4": {"Vzz_1e21_V_per_m2": 3.53, "asymmetry": 0.15}, "C5": {"Vzz_1e21_V_per_m2": -2.31, "asymmetry": 0.91}, "C6": {"Vzz_1e21_V_per_m2": 3.76, "asymmetry": 0.41}, "C7": {"Vzz_1e21_V_per_m2": -2.81, "asymmetry": 0.07}, "C8": {"Vzz_1e21_V_per_m2": 2.79, "asymmetry": 0.21}, "C9": {"Vzz_1e21_V_per_m2": 3.02, "asymmetry": 0.23}, "C10": {"Vzz_1e21_V_per_m2": 3.31, "asymmetry": 0.04}, "C11": {"Vzz_1e21_V_per_m2": 3.32, "asymmetry": 0.06}, "C12": {"Vzz_1e21_V_per_m2": 3.23, "asymmetry": 0.09}, "Br1": {"Vzz_1e21_V_per_m2": 23.4, "asymmetry": 0.09, "Vzz_axis": "towards a neighbouring Zn", "isotope": "79Br", "quadrupole_coupling_size_MHz": 175, "highest_NQR_line_MHz": 87.6}, "Br2": {"Vzz_1e21_V_per_m2": 26.7, "asymmetry": 0.1, "Vzz_axis": "towards a neighbouring Zn", "isotope": "79Br", "quadrupole_coupling_size_MHz": 199, "highest_NQR_line_MHz": 99.9}}}, "ground_state": {"method": "r²SCAN+rVV10", "program": "dft", "energy_above_hull_meV_per_atom": 202, "magnetic_order": "none"}, "notes_on_the_results": {"notes": ["By Löwdin's projections, Br1's p orbital along the axis of Vzz holds 1.78 electrons, and the two across it 1.95 each on average; Br2's p orbital along the axis of Vzz holds 1.76 electrons, and the two across it 1.95 each on average. These counts move charge from anions to cations, so they compare only between sites with like neighbours, and to about 0.03 electron. In our tests an imbalance of under 0.2 electron followed the gradient poorly.", "Where the asymmetry is near 1, Vzz's sign and axis say little."]}, "run_times": {"this_property": ["r²SCAN+rVV10 single point with electric field gradients (54 atoms, 75 k-points): 30 s on 16 vCPUs (Intel Xeon).", "r²SCAN+rVV10 single point (54 atoms, 75 k-points): 31 s on 16 vCPUs (AMD EPYC).", "Together these used 16 vCPU-minutes."]}}